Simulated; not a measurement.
{"formula": "K3AuBi2", "space_group": "C2/c", "property": "relaxed structure and formation energy", "method": {"name": "r²SCAN+rVV10", "program": "our DFT code"}, "notes": ["A learned potential took the relaxation's first steps, and DFT finished it. No distortion of lower symmetry was looked for, except any that an order of spins or orbitals brings, so the crystal may be unstable against one.", "The values with spin–orbit coupling rest on a further run, with no atom moved. All the others leave it out. In our tests on six compounds, our DFT code and VASP differed by 0.01 eV per atom on average in the coupling's effect on the formation energy.", "The hull is built from a list of measured and predicted phases of these elements, in the same method. Most of those were relaxed by a learned potential and then loosely by DFT, which in a few left the potential's cell as it was.", "In our tests the cohesive energies of 22 transition metals missed by 0.4 eV per atom on average, and a compound carries its elements' errors in proportion.", "Without spin–orbit coupling, which lowers free atoms of Tl, Pb, Bi and Po, the cohesive energy is too high.", "A label such as K1 counts that element's sites, in the structure's order.", "The formation energy is relative to bcc K, fcc Au and rhombohedral Bi.", "Our list of phases has no other structure of this formula, so none was compared."], "caution": "Some of these results are doubtful; see the notes after them.", "structure": {"cell": {"a": 11.623, "b": 6.956, "c": 11.759, "beta": 116.36}, "sites": [["K", "4e", 0, 0.2034, 0.25], ["K", "8f", 0.1928, 0.1016, 0.0715], ["Au", "4e", 0, 0.685, 0.25], ["Bi", "8f", 0.1098, 0.3699, 0.5887]], "relaxed_in": "r²SCAN+rVV10", "before_relaxation": {"source": "a calculated one from the Alexandria database", "space_group": "C2/c", "cell": {"a": 11.99, "b": 7.119, "c": 12.007, "beta": 116.88}, "sites": [["K", "4e", 0, 0.212, 0.25], ["K", "8f", 0.1908, 0.0987, 0.0728], ["Au", "4e", 0, 0.6875, 0.25], ["Bi", "8f", 0.107, 0.3693, 0.5896]]}}, "values": {"formation_energy_eV_per_atom": -0.44, "energy_above_hull_meV_per_atom": 45, "cohesive_energy_eV_per_atom": 2.39, "band_gap_eV": 0.63, "gap_is_direct": false, "least_direct_gap_eV": 1.02, "density_g_per_cm3": 5.71, "volume_Å3_per_atom": 35.49, "magnetic_order": "none", "formation_energy_with_spin_orbit_eV_per_atom": -0.424, "band_gap_with_spin_orbit_eV": 0.54, "least_direct_gap_with_spin_orbit_eV": 0.82, "dimensions_of_bonding": 3, "is_polar": false, "nearest_neighbours_Å": {"Au–Bi": 2.74, "K–Au": 3.29}, "neighbours": {"K1": "2 Au at 3.35 and 3.61 Å, 6 K (2 at 3.76, 2 at 4.04 and 2 at 4.26 Å) and 6 Bi (2 at 3.78, 2 at 4.02 and 2 at 4.10 Å) [2 more Bi at 4.82 Å]", "K2": "2 Au at 3.29 and 3.74 Å, 5 K (1 at 3.29 and 4 at 3.76 to 4.27 Å) and 5 Bi at 3.45 to 3.90 Å", "Au": "2 Bi at 2.74 Å (164° apart) and 6 K at 3.29 to 3.74 Å", "Bi": "1 Au at 2.74 Å, 1 Bi at 3.07 Å (Au–Bi–Bi 93°) and 8 K at 3.45 to 4.10 Å [2 more K at 4.76 to 4.82 Å]"}, "lowest_mixture_of_other_formulas": [{"formula": "K2AuBi", "space_group": "Cmcm", "share_of_atoms": 0.667, "formation_energy_eV_per_atom": -0.488, "structure_is_from": "the Materials Project"}, {"formula": "KBi", "space_group": "P2_1/c", "share_of_atoms": 0.333, "formation_energy_eV_per_atom": -0.477, "structure_is_from": "the Materials Project"}], "energy_above_that_mixture_meV_per_atom": 45}, "notes_on_the_results": {"notes": ["With a gap as narrow as this crystal's, r²SCAN+rVV10 can put the wrong valley lowest, as it does in Ge.", "No moments survive from a start with parallel spins.", "The band gap is indirect, from the zone-boundary point k = (1, 0, 0) to a point near k = (0.28, 0, 0.28). The least direct gap lies at a point near k = (0.37, 0.12, 0.32). Here k is in the reciprocal axes of the conventional cell.", "Spin–orbit coupling changes the gap by at most a third, and on average narrows the direct gaps by under a third of the least one, so the bands are taken not to be inverted by it.", "Spin–orbit coupling narrows the gap in r²SCAN+rVV10 little, if at all. In our tests on such compounds of Pb, Bi or Po, that gap was typically 20 to 30% narrower than HSE06's, which may itself be too wide."], "on_the_method": {"known_error": "On compounds with a large volume per atom in our tests, it missed measured formation enthalpies by 0.06 eV per atom and volumes by 1.7% on average. Its competing phases and elements may have used any of our builds. Put on one zero, their energies agreed within 0.13 meV per atom in nine of ten, but about one magnetic run in fifty ended in another state."}}, "run_times": {"relaxation_and_ground_state": ["The learned potential PET-MAD, first guess at the structure, which DFT may not use (12 atoms): 25 s on 4 vCPUs (AMD EPYC).", "Our DFT code, r²SCAN+rVV10 single point, 3 runs (12 atoms): from 12 s (24 k-points, spin-polarised) to 18 s (120 k-points) on 4 vCPUs, summing to 43 s.", "Our DFT code, r²SCAN+rVV10 relaxation, 2 runs (12 atoms): 30 s (48 k-points, 7 steps) and 87 s (96 k-points, 2 steps) on 4 vCPUs (AMD EPYC).", "Our DFT code, r²SCAN+rVV10 single point with band energies, 6 runs (12 atoms, 64 k-points): from 24 s (bands at 15 k-points) to 3.1 min (bands at 103 k-points) on 4 vCPUs, summing to 7.0 min.", "Our DFT code, r²SCAN+rVV10+SOC single point with band energies (12 atoms, 30 k-points, bands at 13 k-points): 31 s on 4 vCPUs (AMD EPYC 9R45).", "Our DFT code, r²SCAN+rVV10+SOC single point with band energies (12 atoms, 30 k-points, with a search for the band edges over many further k-points): 20 s on 16 vCPUs (AMD EPYC 9R45).", "Together these used 48 vCPU-minutes."]}}